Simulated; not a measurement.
{"formula": "MgGeO3", "space_group": "R-3", "property": "pair of antisites", "of": {"defect": "Ge and Mg on each other's sites", "charge": 0}, "method": {"name": "r²SCAN supercell, relaxed in a fixed cell", "program": "dft", "known_error": "It wasn't checked against measurement; in seven tests a larger cell changed it by up to 0.34 eV, and may change it by more where the two atoms aren't neighbours or leave their sites."}, "notes": ["Two nearby atoms of unlike elements, from among Ge and Mg, were exchanged in a supercell of 130 atoms that repeats every 11.3 Å, and all atoms were relaxed in the fixed cell.", "Only the neutral defect was calculated, though in a crystal with a gap a charged one may cost less.", "The remaining notes are on the crystal's structure and ground state.", "The measured crystal that matches it was made under high pressure, and may be only metastable at normal pressure.", "A real form can lie above another if it is made at high pressure or temperature. DFT can also misrank two forms, as r²SCAN puts rutile above anatase, and hcp Co above bcc.", "The gap in r²SCAN is typically 20 to 30% too narrow, by our tests."], "caution": "The crystal's structure or ground state is in some doubt; see the notes after the results.", "values": {"energy_to_exchange_two_nearby_atoms_eV": 1.94}, "structure": {"cell": {"a": 4.943, "c": 13.749}, "sites": [["Mg", "6c", 0, 0, 0.1415], ["Ge", "6c", 0, 0, 0.3463], ["O", "18f", 0.0175, 0.3759, 0.9227]], "relaxed_in": "r²SCAN", "starting_structure": "a measured one from the Crystallography Open Database"}, "ground_state": {"method": "r²SCAN", "program": "dft", "energy_above_hull_meV_per_atom": 9, "magnetic_order": "none"}, "notes_on_the_results": {"notes": ["The pair is Ge–Mg (2.82 Å), whose exchange takes 1.94 eV.", "The mean distance to the atoms that were nearest to each site goes from 1.91 to 2.05 Å with Mg on Ge's site (6 O, which end at 1.94 to 2.16 Å) and from 2.10 to 1.94 Å with Ge on Mg's site (6 O).", "The crystal's gap in r²SCAN is 4.86 eV, and the swap leaves no level deep in it, and no free electrons or holes. Its filled levels lie up to about 0.3 eV above the valence band.", "A learned potential (PET-OMat) gave DFT its first guess, and found no other low minimum by pushing the atoms around this pair, leaving aside any in which it goes back.", "The remaining notes are on the crystal's structure and ground state.", "The crystal lies 9 meV per atom above another structure of this formula, a measured one (COD 9000963) in space group C2/c."]}, "run_times": {"this_property": ["The learned potential PET-OMat, relaxations of a supercell with an antisite pair (130 atoms, 1 defect position): 1.7 min on 16 vCPUs (AMD EPYC).", "r²SCAN relaxation in a fixed cell, 2 runs (130 atoms, 2×2×2 k-mesh): 37 s (6 steps) and 41 s (5 steps) on 16 vCPUs (AMD EPYC).", "r²SCAN single point, 3 runs (130 atoms): from 52 s (2×2×2 k-mesh, spin-polarised) to 78 s (3×3×3 k-mesh) on 16 vCPUs (AMD EPYC), summing to 3.1 min.", "r²SCAN single point, 2 runs (10 atoms): 11 s (104 k-points) and 26 s (351 k-points) on 4 vCPUs (AMD EPYC).", "Together these used 1.7 vCPU-hours.", "Its runs, timed or not, include those on the perfect crystal."]}}